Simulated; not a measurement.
{"formula": "HgGeS3", "space_group": "P-1", "property": "Bader charges", "method": {"name": "r²SCAN+rVV10, with Bader's analysis of the density", "program": "our DFT code", "known_error": "In our tests on over 100 crystals, our DFT code's and VASP's mean charges of an element differed by 0.01 e in the median, and by about 0.3 e at most, in perchlorates, where our DFT code's match a calculation with all the electrons."}, "notes": ["Sites are numbered by element in the order of the structure's list, and are given only where an element's atoms differ by 0.05 e or more.", "A Bader charge is not an oxidation state: in a salt it's usually smaller, and in an alloy it also counts how the atoms share the space.", "Our own script averages the atoms' charges, and gives any maximum of the density on a bond between two like atoms of a non-metal or metalloid to those atoms.", "The values leave out spin–orbit coupling.", "The remaining notes are on the crystal's structure and ground state.", "The gap in r²SCAN+rVV10 is typically 20 to 30% too narrow, by our tests."], "caution": "The crystal's structure or ground state is in some doubt; see the notes after the results.", "values": {"mean_charges_e": {"Hg": 0.61, "Ge": 1.42, "S": -0.67}, "charges_of_unlike_sites_e": {"S1": -0.61, "S2": -0.76, "S3": -0.65}, "mean_basin_volumes_Å3": {"Hg": 25.1, "Ge": 12.6, "S": 27.1}}, "structure": {"cell": {"a": 6.541, "b": 6.245, "c": 7.112, "alpha": 88.25, "beta": 91.54, "gamma": 55.14}, "sites": [["Hg", "2i", 0.3002, -0.1598, 0.165], ["Ge", "2i", 0.1013, 0.3288, 0.6798], ["S", "2i", 0.1117, 0.9733, 0.742], ["S", "2i", 0.2794, 0.3103, 0.4079], ["S", "2i", 0.2836, 0.3798, 0.9245]], "relaxed_in": "r²SCAN+rVV10", "starting_structure": "a calculated one from the Alexandria database"}, "ground_state": {"method": "r²SCAN+rVV10", "program": "our DFT code", "energy_above_hull_meV_per_atom": 15, "magnetic_order": "none"}, "notes_on_the_results": {"notes": ["The remaining notes are on the crystal's structure and ground state.", "The crystal's relaxation moved far from the starting structure."]}, "run_times": {"this_property": ["Our DFT code, r²SCAN+rVV10 single point with Bader charges (10 atoms, 180 k-points): 7 s on 16 vCPUs (AMD EPYC)."]}}